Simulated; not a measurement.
{"formula": "Np6PuO12", "space_group": "P-1", "property": "magnetic ground state among collinear orders", "method": {"name": "r²SCAN+U (U = 1 eV on Np and 1 eV on Pu)", "program": "dft", "known_error": "Our tests don't give its error for the magnetic order of a compound of Np or Pu, and it can choose the wrong order, or give one to a crystal that really has none."}, "notes": ["The moments are spins alone, and a site's is that within a sphere whose radius is about 0.4 of its atom's shortest bond.", "A label such as Np2 counts that element's sites, in the structure's order.", "The values with spin–orbit coupling rest on a further run, with no atom moved and the spins started along c. All the others leave it out. A small change in an actinide's spin doesn't show that the coupling matters little.", "The polarisation is averaged over about 0.1 eV.", "The moments on neptunium and plutonium are the spins alone, without the orbital moment, which opposes the spin and is usually as large or larger. The real moments on neptunium and plutonium, and their order, may be quite different, or they may vanish. With five 5f electrons plutonium's real moment is about 1 μB at most, and with six it is zero, so a larger spin here doesn't mean a larger real moment.", "With a U, an order of the f orbitals can distort a crystal far more than it really does."], "caution": "Some of these results are doubtful; see the notes after them.", "values": {"magnetic_order": "ferromagnetic", "kind_of_order_is_decided_in_this_method": false, "net_moment_μB_per_formula_unit": 26.0, "magnetisation_T": 1.03, "site_moments_μB": {"Np2": 3.12, "Np3": 3.18, "Np1": 2.71, "Pu": 4.33, "O6": -0.03, "O3": -0.04, "O5": -0.03, "O1": -0.03, "O4": -0.04, "O2": -0.04}, "spin_polarisation_at_fermi_level_percent": 100, "whole_band_gap_of_the_insulating_spin_eV": 4.17, "with_spin_orbit": {"sizes_of_spin_moments_μB": {"Np": {"from": 2.58, "to": 3.04}, "Pu": 4.15}, "net_spin_moment_μB_per_formula_unit": 25.08}, "without_it_on_the_same_k_points": {"sizes_of_spin_moments_μB": {"Np": {"from": 2.71, "to": 3.18}, "Pu": 4.33}, "net_spin_moment_μB_per_formula_unit": 26.0}, "list_of_orders": [{"order": "parallel spins", "energy_meV_per_magnetic_atom": 0}, {"order": "Np opposed to Pu (spins opposed in none of the Np1–Np3 pairs at 3.70 Å, none of the Np1–Np2 pairs at 3.72 Å, none of the Np2–Np3 pairs at 3.74 Å, all of the Np2–Pu pairs at 3.75 Å, none of the Np1–Np3 pairs at 4.23 Å and none of the Np1–Np2 pairs at 4.23 Å)", "energy_meV_per_magnetic_atom": 3.7}, {"order": "spins opposed in none of the Np1–Np3 pairs at 3.70 Å, all of the Np1–Np2 pairs at 3.72 Å, all of the Np2–Np3 pairs at 3.74 Å, all of the Np2–Pu pairs at 3.75 Å, none of the Np1–Np3 pairs at 4.23 Å and none of the Np1–Np2 pairs at 4.23 Å", "energy_meV_per_magnetic_atom": 4.4}, {"order": "spins opposed in all of the Np1–Np3 pairs at 3.70 Å, all of the Np1–Np2 pairs at 3.72 Å, none of the Np2–Np3 pairs at 3.74 Å, none of the Np2–Pu pairs at 3.75 Å, none of the Np1–Np3 pairs at 4.23 Å and none of the Np1–Np2 pairs at 4.23 Å", "energy_meV_per_magnetic_atom": 6.1}]}, "structure": {"cell": {"a": 6.732, "b": 6.779, "c": 6.8, "alpha": 100.06, "beta": 100.55, "gamma": 99.3}, "sites": [["Np", "2i", 0.1391, 0.3047, 0.6005], ["Np", "2i", 0.2979, 0.6024, 0.1366], ["Np", "2i", 0.398, 0.8617, 0.7008], ["Pu", "1a", 0, 0, 0], ["O", "2i", 0.0643, 0.321, 0.917], ["O", "2i", 0.0699, 0.9264, 0.6689], ["O", "2i", 0.1692, 0.5685, 0.428], ["O", "2i", 0.3257, 0.9204, 0.0629], ["O", "2i", 0.4025, 0.553, 0.8162], ["O", "2i", 0.4277, 0.1796, 0.5765]], "relaxed_in": "r²SCAN+U (U = 1 eV on Np and 1 eV on Pu)", "starting_structure": "a calculated one from the Alexandria database"}, "ground_state": {"method": "r²SCAN+U", "program": "dft", "energy_above_hull_meV_per_atom": 14}, "notes_on_the_results": {"notes": ["By their coarse meshes of k-points, the list's energies can be several meV off.", "The crystal's relaxation began in space group R-3 with 19 atoms in the primitive cell, and didn't keep that symmetry.", "The magnetic order is undecided, since the lowest states are too close to rank with confidence. One of them has opposed spins and no net moment, and the values are for another.", "This is the lowest state found from 45 collinear starts. The list's distances and energies, per Np or Pu atom, are from rougher runs with fewer k-points, on the structure relaxed from parallel spins. With the two compared states relaxed and with the full k-points, the best other state (spins opposed in all of the Np1–Np3 pairs at 3.70 Å, all of Np1–Np2 at 3.72 Å, none of Np2–Np3 at 3.74 Å, none of Np2–Pu at 3.75 Å, all of Np1–Np3 at 4.23 Å and none of Np1–Np2 at 4.23 Å) lies 1.1 meV per Np or Pu atom higher. The list leaves out further states, from +5.1 up.", "The electrons with a U may settle in several states, and this is the lowest that a search found in this cell. The orbitals with a U have less symmetry than the starting structure, and the atoms were free to follow.", "The ground state's Fermi level lies about 0.1 eV below a gap of about 0.5 eV, with 1 hole between them for every 19 atoms. It is a half-metal, with its gap in the minority spin.", "The crystal comes out as a metal with its U, which suits insulators: a U favours moments, and an order of charges or orbitals that would open a gap can be missed."]}}